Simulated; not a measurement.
{"formula": "ZnMoTeO6", "space_group": "P2_12_12", "property": "shifts of the vibrations at Γ with pressure", "method": {"name": "harmonic modes at Γ, from force constants by displacements in r²SCAN+rVV10, in cells with 2% less and more volume, with the shape and atoms relaxed", "program": "The DFT code, with our own scripts for the modes and their slopes", "known_error": "In our tests on 14 insulators without moments, half of 62 measured slopes, all under 10 cm⁻¹ per GPa, were met within 0.4, and nine in ten within 1.1."}, "notes": ["A Grüneisen parameter is −d ln ν/d ln V, and a slope is that times the frequency over the bulk modulus, both at zero pressure and 0 K.", "In our tests, two codes' Grüneisen parameters differed by up to 0.15 for lines above 170 cm⁻¹, and mostly by up to 0.4 for those from 90 to 150, and none under 90 was compared. For a line near 90 cm⁻¹ that pressure softens fast, they were −5.9 and −4.4.", "Polar modes are taken at their transverse frequencies.", "The values leave out spin–orbit coupling.", "The remaining notes are on the crystal's structure and ground state.", "In a wide-gap oxide of Ti, V, Nb, Ta, Mo or W, the gap in r²SCAN+rVV10 is typically 0 to 15% below the measured edge of absorption, by our tests."], "values": {"highest_mode_slope_cm-1_per_GPa": -1.7, "highest_mode_gruneisen_parameter": -0.11, "least_gruneisen_parameter_of_modes_from_50_cm-1": -0.3, "modes": [{"frequency_cm-1": 61, "symmetry": "B3", "allowed_in": "Raman and infrared", "gruneisen_parameter": 0.8, "slope_cm-1_per_GPa": 0.8, "kinetic_energy_and_motion": "Mo 41%, Te 31%, O 22%"}, {"frequency_cm-1": 68, "symmetry": "B2", "allowed_in": "Raman and infrared", "gruneisen_parameter": 0.8, "slope_cm-1_per_GPa": 0.9, "kinetic_energy_and_motion": "Te 52%, Mo 23%, O 22%"}, {"frequency_cm-1": 88, "symmetry": "B2", "allowed_in": "Raman and infrared", "gruneisen_parameter": 0.9, "slope_cm-1_per_GPa": 1.3, "kinetic_energy_and_motion": "Mo 36%, Zn 31%, O 28%"}, {"frequency_cm-1": 101, "symmetry": "B3", "allowed_in": "Raman and infrared", "gruneisen_parameter": 0.2, "slope_cm-1_per_GPa": 0.3, "kinetic_energy_and_motion": "O 45%, Te 23%, Mo 19%"}, {"frequency_cm-1": 109, "symmetry": "A", "allowed_in": "Raman", "gruneisen_parameter": 1.8, "slope_cm-1_per_GPa": 3.1, "kinetic_energy_and_motion": "Mo 67%, O 25%"}, {"frequency_cm-1": 120, "symmetry": "A", "allowed_in": "Raman", "gruneisen_parameter": -0.3, "slope_cm-1_per_GPa": -0.6, "kinetic_energy_and_motion": "O 73%, Zn 26%"}, {"frequency_cm-1": 123, "symmetry": "B3", "allowed_in": "Raman and infrared", "gruneisen_parameter": 1.2, "slope_cm-1_per_GPa": 2.3, "kinetic_energy_and_motion": "O 66%, Te 21%"}, {"frequency_cm-1": 127, "symmetry": "B2", "allowed_in": "Raman and infrared", "gruneisen_parameter": 0.5, "slope_cm-1_per_GPa": 1.1, "kinetic_energy_and_motion": "O 66%, Zn 30%"}, {"frequency_cm-1": 131, "symmetry": "B3", "allowed_in": "Raman and infrared", "gruneisen_parameter": 1.0, "slope_cm-1_per_GPa": 2.1, "kinetic_energy_and_motion": "Zn 69%"}, {"frequency_cm-1": 134, "symmetry": "B1", "allowed_in": "Raman and infrared", "gruneisen_parameter": 1.9, "slope_cm-1_per_GPa": 3.9, "kinetic_energy_and_motion": "Mo 44%, Te 22%, O 22%"}, {"frequency_cm-1": 141, "symmetry": "B2", "allowed_in": "Raman and infrared", "gruneisen_parameter": 2.2, "slope_cm-1_per_GPa": 4.9, "kinetic_energy_and_motion": "O 48%, Zn 24%, Te 22%"}, {"frequency_cm-1": 149, "symmetry": "A", "allowed_in": "Raman", "gruneisen_parameter": 1.2, "slope_cm-1_per_GPa": 2.9, "kinetic_energy_and_motion": "Te 68%, O 15%"}, {"frequency_cm-1": 152, "symmetry": "B3", "allowed_in": "Raman and infrared", "gruneisen_parameter": 1.5, "slope_cm-1_per_GPa": 3.6, "kinetic_energy_and_motion": "O 52%, Zn 31%"}, {"frequency_cm-1": 168, "symmetry": "A", "allowed_in": "Raman", "gruneisen_parameter": 0.3, "slope_cm-1_per_GPa": 0.9, "kinetic_energy_and_motion": "Zn 49%, O 32%, Te 17%"}, {"frequency_cm-1": 168, "symmetry": "B2", "allowed_in": "Raman and infrared", "gruneisen_parameter": 1.1, "slope_cm-1_per_GPa": 2.9, "kinetic_energy_and_motion": "Zn 54%, Te 19%, Mo 18%"}, {"frequency_cm-1": 174, "symmetry": "B3", "allowed_in": "Raman and infrared", "gruneisen_parameter": 2.61, "slope_cm-1_per_GPa": 7.1, "kinetic_energy_and_motion": "O 76%, Zn 22%"}, {"frequency_cm-1": 189, "symmetry": "B1", "allowed_in": "Raman and infrared", "gruneisen_parameter": 0.91, "slope_cm-1_per_GPa": 2.7, "kinetic_energy_and_motion": "O 88%"}, {"frequency_cm-1": 192, "symmetry": "B2", "allowed_in": "Raman and infrared", "gruneisen_parameter": 2.38, "slope_cm-1_per_GPa": 7.2, "kinetic_energy_and_motion": "O 78%"}, {"frequency_cm-1": 231, "symmetry": "B1", "allowed_in": "Raman and infrared", "gruneisen_parameter": 0.9, "slope_cm-1_per_GPa": 3.3, "kinetic_energy_and_motion": "Zn 56%, Te 28%, O 15%"}, {"frequency_cm-1": 234, "symmetry": "B3", "allowed_in": "Raman and infrared", "gruneisen_parameter": 0.43, "slope_cm-1_per_GPa": 1.6, "kinetic_energy_and_motion": "O 55%, Te 34%"}, {"frequency_cm-1": 237, "symmetry": "B2", "allowed_in": "Raman and infrared", "gruneisen_parameter": 1.08, "slope_cm-1_per_GPa": 4.0, "kinetic_energy_and_motion": "O 47%, Te 27%, Zn 21%"}, {"frequency_cm-1": 247, "symmetry": "B3", "allowed_in": "Raman and infrared", "gruneisen_parameter": 1.63, "slope_cm-1_per_GPa": 6.3, "kinetic_energy_and_motion": "O 38%, Zn 26%, Te 21%"}, {"frequency_cm-1": 255, "symmetry": "B2", "allowed_in": "Raman and infrared", "gruneisen_parameter": 1.67, "slope_cm-1_per_GPa": 6.7, "kinetic_energy_and_motion": "O 66%, Te 17%"}, {"frequency_cm-1": 282, "symmetry": "A", "allowed_in": "Raman", "gruneisen_parameter": -0.05, "slope_cm-1_per_GPa": -0.2, "kinetic_energy_and_motion": "O 95%"}, {"frequency_cm-1": 295, "symmetry": "B1", "allowed_in": "Raman and infrared", "gruneisen_parameter": -0.01, "slope_cm-1_per_GPa": -0.1, "kinetic_energy_and_motion": "O 90%"}, {"frequency_cm-1": 301, "symmetry": "A", "allowed_in": "Raman", "gruneisen_parameter": 0.03, "slope_cm-1_per_GPa": 0.1, "kinetic_energy_and_motion": "O 96%"}, {"frequency_cm-1": 304, "symmetry": "B3", "allowed_in": "Raman and infrared", "gruneisen_parameter": 0.44, "slope_cm-1_per_GPa": 2.1, "kinetic_energy_and_motion": "O 89%"}, {"frequency_cm-1": 322, "symmetry": "B2", "allowed_in": "Raman and infrared", "gruneisen_parameter": 0.7, "slope_cm-1_per_GPa": 3.5, "kinetic_energy_and_motion": "O 94%"}, {"frequency_cm-1": 328, "symmetry": "B1", "allowed_in": "Raman and infrared", "gruneisen_parameter": 0.48, "slope_cm-1_per_GPa": 2.5, "kinetic_energy_and_motion": "O 97%"}, {"frequency_cm-1": 350, "symmetry": "B2", "allowed_in": "Raman and infrared", "gruneisen_parameter": 0.64, "slope_cm-1_per_GPa": 3.5, "kinetic_energy_and_motion": "O 89%"}, {"frequency_cm-1": 350, "symmetry": "B3", "allowed_in": "Raman and infrared", "gruneisen_parameter": 0.39, "slope_cm-1_per_GPa": 2.1, "kinetic_energy_and_motion": "O 82%, Mo 17%"}, {"frequency_cm-1": 370, "symmetry": "A", "allowed_in": "Raman", "gruneisen_parameter": 0.13, "slope_cm-1_per_GPa": 0.8, "kinetic_energy_and_motion": "O 93%"}, {"frequency_cm-1": 375, "symmetry": "A", "allowed_in": "Raman", "gruneisen_parameter": 0.62, "slope_cm-1_per_GPa": 3.6, "kinetic_energy_and_motion": "O 98%"}, {"frequency_cm-1": 386, "symmetry": "B1", "allowed_in": "Raman and infrared", "gruneisen_parameter": 0.56, "slope_cm-1_per_GPa": 3.4, "kinetic_energy_and_motion": "O 97%"}, {"frequency_cm-1": 397, "symmetry": "B1", "allowed_in": "Raman and infrared", "gruneisen_parameter": 0.64, "slope_cm-1_per_GPa": 4.0, "kinetic_energy_and_motion": "O 91%"}, {"frequency_cm-1": 402, "symmetry": "B2", "allowed_in": "Raman and infrared", "gruneisen_parameter": 0.95, "slope_cm-1_per_GPa": 6.0, "kinetic_energy_and_motion": "O 75%, Mo 18%"}, {"frequency_cm-1": 432, "symmetry": "B3", "allowed_in": "Raman and infrared", "gruneisen_parameter": 1.0, "slope_cm-1_per_GPa": 6.8, "kinetic_energy_and_motion": "O 86%"}, {"frequency_cm-1": 477, "symmetry": "A", "allowed_in": "Raman", "gruneisen_parameter": 0.9, "slope_cm-1_per_GPa": 6.7, "kinetic_energy_and_motion": "O 99%"}, {"frequency_cm-1": 509, "symmetry": "B1", "allowed_in": "Raman and infrared", "gruneisen_parameter": 0.79, "slope_cm-1_per_GPa": 6.3, "kinetic_energy_and_motion": "O 99%"}, {"frequency_cm-1": 612, "symmetry": "B2", "allowed_in": "Raman and infrared", "gruneisen_parameter": 0.46, "slope_cm-1_per_GPa": 4.4, "kinetic_energy_and_motion": "O 82%"}, {"frequency_cm-1": 633, "symmetry": "B3", "allowed_in": "Raman and infrared", "gruneisen_parameter": 0.43, "slope_cm-1_per_GPa": 4.2, "kinetic_energy_and_motion": "O 88%"}, {"frequency_cm-1": 657, "symmetry": "B1", "allowed_in": "Raman and infrared", "gruneisen_parameter": 0.05, "slope_cm-1_per_GPa": 0.5, "kinetic_energy_and_motion": "O 91%"}, {"frequency_cm-1": 660, "symmetry": "B3", "allowed_in": "Raman and infrared", "gruneisen_parameter": 0.51, "slope_cm-1_per_GPa": 5.3, "kinetic_energy_and_motion": "O 84%; stretches Mo–O"}, {"frequency_cm-1": 683, "symmetry": "B2", "allowed_in": "Raman and infrared", "gruneisen_parameter": 0.5, "slope_cm-1_per_GPa": 5.3, "kinetic_energy_and_motion": "O 89%"}, {"frequency_cm-1": 714, "symmetry": "A", "allowed_in": "Raman", "gruneisen_parameter": 0.09, "slope_cm-1_per_GPa": 1.0, "kinetic_energy_and_motion": "O 93%"}, {"frequency_cm-1": 781, "symmetry": "B1", "allowed_in": "Raman and infrared", "gruneisen_parameter": 0.46, "slope_cm-1_per_GPa": 5.6, "kinetic_energy_and_motion": "O 92%; stretches Mo–O"}, {"frequency_cm-1": 787, "symmetry": "A", "allowed_in": "Raman", "gruneisen_parameter": 0.49, "slope_cm-1_per_GPa": 6.1, "kinetic_energy_and_motion": "O 91%; stretches Mo–O"}, {"frequency_cm-1": 903, "symmetry": "B2", "allowed_in": "Raman and infrared", "gruneisen_parameter": -0.15, "slope_cm-1_per_GPa": -2.2, "kinetic_energy_and_motion": "O 81%, Mo 19%; stretches Mo–O"}, {"frequency_cm-1": 914, "symmetry": "B3", "allowed_in": "Raman and infrared", "gruneisen_parameter": -0.15, "slope_cm-1_per_GPa": -2.2, "kinetic_energy_and_motion": "O 81%, Mo 19%; stretches Mo–O"}, {"frequency_cm-1": 968, "symmetry": "B1", "allowed_in": "Raman and infrared", "gruneisen_parameter": -0.05, "slope_cm-1_per_GPa": -0.7, "kinetic_energy_and_motion": "O 92%; stretches Mo–O"}, {"frequency_cm-1": 975, "symmetry": "A", "allowed_in": "Raman", "gruneisen_parameter": -0.11, "slope_cm-1_per_GPa": -1.7, "kinetic_energy_and_motion": "O 90%; stretches Mo–O"}], "bulk_modulus_GPa": 64, "percent_change_of_axes_for_1_percent_of_volume": {"a": 0.11, "b": 0.27, "c": 0.62}}, "structure": {"cell": {"a": 5.019, "b": 5.241, "c": 8.812}, "sites": [["Zn", "2a", 0, 0, 0.0237], ["Mo", "2b", 0, 0.5, 0.6892], ["Te", "2b", 0, 0.5, 0.2478], ["O", "4c", 0.1523, 0.2845, 0.5721], ["O", "4c", 0.2238, 0.6745, 0.1072], ["O", "4c", 0.2367, 0.1772, 0.2068]], "relaxed_in": "r²SCAN+rVV10", "starting_structure": "a measured one from the Crystallography Open Database"}, "ground_state": {"method": "r²SCAN+rVV10", "program": "dft", "energy_above_hull_meV_per_atom": 13, "magnetic_order": "none"}, "notes_on_the_results": {"notes": ["A separate calculation of its harmonic spectrum, by frozen waves, found no imaginary mode at its own wavevectors."]}, "run_times": {"this_property": ["r²SCAN+rVV10 relaxation in a fixed cell, 8 runs (18 atoms, 150 k-points): from 13 s (1 step) to 39 s (6 steps) on 16 vCPUs, summing to 4.3 min.", "r²SCAN+rVV10 finite-difference Γ-point phonons with their ground state, 2 runs (18 atoms, 48 k-points): 1.8 to 2.4 min each on 16 vCPUs (Intel Xeon).", "r²SCAN+rVV10 finite-difference Γ-point phonons with their ground state (18 atoms, 48 k-points): 71 s on 16 vCPUs (AMD EPYC).", "Together these used 2.6 vCPU-hours."]}}